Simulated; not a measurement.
{"formula": "Na2ZnSe2", "space_group": "Ibam", "property": "Bader charges", "method": {"name": "r²SCAN, with Bader's analysis of the density", "program": "our DFT code", "known_error": "In our tests on over 100 crystals, our DFT code's and VASP's mean charges of an element differed by 0.01 e in the median, and by about 0.3 e at most, in perchlorates, where our DFT code's match a calculation with all the electrons."}, "notes": ["A Bader charge is not an oxidation state: in a salt it's usually smaller, and in an alloy it also counts how the atoms share the space.", "Our own script averages the atoms' charges, and gives any maximum of the density on a bond between two like atoms of a non-metal or metalloid to those atoms.", "The remaining notes are on the crystal's structure and ground state.", "The gap in r²SCAN is typically 20 to 30% too narrow, by our tests."], "values": {"mean_charges_e": {"Na": 0.86, "Zn": 0.74, "Se": -1.23}, "mean_basin_volumes_Å3": {"Na": 10.2, "Zn": 13.9, "Se": 41.8}}, "structure": {"cell": {"a": 6.598, "b": 11.713, "c": 6.106}, "sites": [["Na", "8j", 0.1603, 0.3608, 0], ["Zn", "4a", 0, 0, 0.25], ["Se", "8j", 0.2149, 0.1146, 0]], "relaxed_in": "r²SCAN", "starting_structure": "a calculated one from the Materials Project"}, "ground_state": {"method": "r²SCAN", "program": "our DFT code", "energy_above_hull_meV_per_atom": 6, "magnetic_order": "none"}, "run_times": {"this_property": ["Our DFT code, r²SCAN single point with Bader charges (10 atoms, 180 k-points): 31 s on 4 vCPUs (Intel Xeon)."]}}